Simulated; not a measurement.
{"formula": "Sr6IrAu3", "space_group": "P2_1/c", "property": "Mössbauer parameters", "of": {"nucleus": "193Ir"}, "method": {"name": "r²SCAN", "program": "dft", "known_error": "These runs use's own PAW data, which differ from the ground state's."}, "notes": ["Spin–orbit coupling is left out, which can move the gradients at and beside Ir and Au. In our tests it moved some heavy elements' by next to nothing, and Bi's in Bi₂Se₃ by over half."], "structure": {"cell": {"a": 7.564, "b": 8.236, "c": 13.108, "beta": 122.54}, "sites": [["Sr", "4e", 0.0883, 0.0524, 0.2428], ["Sr", "4e", 0.237, 0.6928, 0.0747], ["Sr", "4e", 0.3793, 0.1716, 0.0635], ["Ir", "2a", 0, 0, 0], ["Au", "2d", 0.5, 0, 0.5], ["Au", "4e", 0.3091, 0.1079, 0.7603]], "relaxed_in": "r²SCAN", "starting_structure": "a calculated one from the Alexandria database"}, "values": {"sites": {"Ir": {"isomer_shift_mm_per_s": 2.9, "quadrupole_splitting_mm_per_s": 0.41, "Vzz_1e21_V_per_m2": 2.41, "asymmetry": 0.8, "Vzz_axis": "at 24° to its shortest bond (to Sr)"}}}, "ground_state": {"method": "r²SCAN", "program": "dft", "energy_above_hull_meV_per_atom": 68, "magnetic_order": "none"}, "notes_on_the_results": {"notes": ["The parameters are for atoms at rest. Velocities are for the γ ray of 73 keV. The splitting has the sign of eQVzz, for the ground level's tabulated quadrupole moment Q of +751 mb (Stone, IAEA, INDC(NDS)-0833, 2021).", "At Ir, a coarser mesh of k-points changes the quadrupole splitting by 0.03 mm/s.", "By Löwdin's projections in the DFT code, Ir's d orbitals hold 8.41 electrons, and dxy + dx²−y² − (dxz + dyz)/2 − dz² is −0.01, with z along the axis of Vzz. These counts move charge from anions to cations, so they compare only between sites with like neighbours, and to about 0.03 electron. A positive imbalance makes Vzz more positive, but uneven p orbitals, which aren't counted, often outweigh it.", "The isomer shift is against Ir metal, from the density at the nucleus by a straight line that is fitted to the measured shifts of 7 sites. So few sites make the known error itself unsure, and five of them are complex ions, which we calculated in salts of our own choice."]}, "run_times": {"this_property": ["r²SCAN single point with electric field gradients (20 atoms, 280 k-points): 1.9 min on 16 vCPUs (Intel Xeon).", "r²SCAN single point with electric field gradients on a coarser k-mesh as a check (20 atoms, 140 k-points): 5.0 min on 4 vCPUs (Intel Xeon).", "r²SCAN single point (20 atoms, 140 k-points): 88 s on 16 vCPUs (Intel Xeon).", "Together these used 73 vCPU-minutes."]}}